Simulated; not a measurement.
{"step": "PFO* → PF* + O*", "face": "Mo(110)", "about": "Part of a network of reactions for the thermal atomic layer deposition of Mo on itself. The slab was cut from the crystal at rev-vdW-DF2's lattice (a = 3.149 Å), and is 6.7 Å thick, with its lowest 50% of atoms held. In rev-vdW-DF2's tests of this slab with Cl, CO and an adatom, a finer k-mesh than the energies' moved an energy of adsorption by up to 0.03 eV (1.5%), a wider cell (where the site was the same) by 0.02 eV (0.8%), and more held layers by 0.02 eV (0.9%), where the percentages are of those energies' mean size. ", "method": "Plane-wave PAW DFT in our DFT code. rev-vdW-DF2 made the structures and vibrations, from starts that learned potentials proposed, and r²SCAN+rVV10, optB88-vdW and RPBE are single points on those structures. optB88-vdW is close kin to rev-vdW-DF2, so their agreement shows little, and RPBE has no dispersion, so it binds large fragments too weakly. A star marks what is adsorbed. Each fragment is alone in its cell on a clean face, where a film that grows is crowded and rough. Energies are electronic, with no zero-point energy unless they say so. The slab is Mo64, with its lowest 32 atoms held, in a cell of 1.12 nm² by 22.5 Å, with a dipole correction. Its k-mesh is 2×2 shifted for structures and 3×3 for energies, which are extrapolated from a Gaussian smearing of 0.2 eV. Each energy had a search for lower electronic states. rev-vdW-DF2's also tested for a magnet, and the other methods have spin only where it found one. Wavenumbers are with the slab held still, so by the reduced mass the stretch of a bond to one of its atoms is too low, by up to about half where that atom is much the lighter. Reactants and products are each at their lowest found, and apart, from runs that aren't among those timed here. Atoms count as bonded within 1.22 times the sum of their covalent radii plus 0.1 Å, and hollows of different stacking aren't told apart.", "search": "The learned potential PET-MAD began 18 scans and 40 guesses with the bonds half made, and refined the lowest, which it also tried at 24 other places. Another learned potential climbed from 32 copies of the lowest tops. DFT tried 2 of the lowest paths, and a lower one may exist. Moves between sites and conformers are taken to be faster than the step. One calculator jumped between all these structures, which is the likely cause of any warning on its trajectory's energy.", "known_errors": ["Against 15 barriers of small molecules on Ru, Rh, Ir and NiAl, derived from measurements (three are those of functionals that match molecular beams, one of them RPBE), the mean absolute error was 0.41 eV (46% of the mean size) in rev-vdW-DF2, 0.50 (55%) in r²SCAN+rVV10, 0.35 (39%) in optB88-vdW and 0.16 (18%) in RPBE. On average rev-vdW-DF2 put the 7 from the gas 0.56 eV (77%) too low, the 5 splittings on the surface 0.29 eV (31%) too low and the 3 recombinations 0.28 eV (22%) too high. In rev-vdW-DF2, 29 differences between them of over 0.2 eV (0.87 on average) were 58% off, and 86% had the right sign. So rev-vdW-DF2 missed our pass mark (0.2 eV and 25%, with differences under 50% off and 85% right in sign). RPBE met it. Trends between faces are barely tested. No measured case had a halogen, a precursor or a large ligand, or was on Mo or a silicide.", "A random 162 steps were searched again on PET-MAD alone, about three times as hard and from another seed. In rev-vdW-DF2 its top was over 0.1 eV lower (about 14% of a typical barrier) in 24, and that much higher in 11. Only 10 of the lower ones were converged saddles that lead to the products, and those were at most 0.5 eV lower.", "As a test of the program alone, VASP made r²SCAN+rVV10 single points on the same structures for 1099 steps of smaller fragments without spin. Its barriers differed from our DFT code's by a mean 0.004 eV (0.6% of their mean size), and by at most 0.03."], "outcome": "The top is a saddle that was converged on DFT's forces, with a negative curvature along its mode. DFT relaxations from its two sides gave the structures before and after it. Those could stop at 0.05 eV/Å, so either may be a shelf and no true minimum.", "top_above_the_reactants_eV": {"rev-vdW-DF2": 0.42, "r²SCAN+rVV10": 0.48, "optB88-vdW": 0.41, "RPBE": 0.48, "range": "0.07 eV, 16% of their mean size (0.07 eV without RPBE)"}, "reaction_energy_eV": {"rev-vdW-DF2": -1.46, "r²SCAN+rVV10": -1.55, "optB88-vdW": -1.46, "RPBE": -1.46, "range": "0.09 eV, 6% of their mean size (0.09 eV without RPBE)", "signs": "agree"}, "rates": {"about": "By transition-state theory, at kT/h over the highest in free energy of the top and the two sides, with no tunnelling, diffusion or count of equivalent paths. Where two fragments meet, a constant is per site, and is to be multiplied by both coverages. The adsorbate's atoms vibrate harmonically on a rigid slab, with imaginary modes and those under 50 cm⁻¹ raised to that, which understates the entropy of what is loosely bound.", "°C": [200, 300, 400], "forward": {"rev-vdW-DF2_zero_point_change_to_the_top_eV": -0.04, "rev-vdW-DF2_prefactor_over_the_top_at_300_°C_per_s": "7.8e+12", "log10_rate_constant_per_s": {"rev-vdW-DF2": [8.8, 9.6, 10.1], "r²SCAN+rVV10": [8.1, 9.0, 9.6], "optB88-vdW": [8.9, 9.6, 10.1], "RPBE": [8.2, 9.0, 9.6], "range": [0.8, 0.6, 0.5], "range_without_RPBE": [0.8, 0.6, 0.5]}}, "backward": {"rev-vdW-DF2_zero_point_change_to_the_top_eV": -0.02, "rev-vdW-DF2_prefactor_over_the_top_at_300_°C_per_s": "5.8e+12", "log10_rate_constant_per_s": {"rev-vdW-DF2": [-7.0, -3.5, -1.1], "r²SCAN+rVV10": [-8.7, -4.9, -2.3], "optB88-vdW": [-7.0, -3.5, -1.1], "RPBE": [-7.7, -4.1, -1.6], "range": [1.7, 1.4, 1.2], "range_without_RPBE": [1.7, 1.4, 1.2]}}}, "in_rev-vdW-DF2": {"apart": {"PFO*": "O to 2 Mo; P to 4 Mo", "PF*": "P to 4 Mo", "O*": "O to 3 Mo"}, "along_the_path": {"before": {"eV_against_the_top_on_the_structures_mesh": -0.42, "parting_O1–P2_Å": 1.66, "bonded": "O to 2 Mo; P to 4 Mo"}, "top": {"eV_against_the_top_on_the_structures_mesh": 0.0, "parting_O1–P2_Å": 1.97, "bonded": "O to 3 Mo; P to 3 Mo"}, "after": {"eV_against_the_top_on_the_structures_mesh": -1.84, "parting_O1–P2_Å": 3.45, "bonded": "O to 3 Mo; P to 4 Mo"}}, "at_the_top": {"bonds_to_the_slab_Å": {"O1–Mo(s)": [2.08, 2.1, 2.4], "P2–Mo(s)": [2.32, 2.34, 2.98]}, "own_bonds_Å": {"O1–P2": 1.97, "P2–F3": 1.6}, "bader_charge_e": -1.2, "bader_charges_e": {"O1": -1.1, "P2": 0.69, "F3": -0.78}, "work_function_eV": {"clean": 4.84, "with_it": 5.03}, "d_band_centre_of_the_bonded_atoms_when_clean_eV": -0.21, "largest_move_of_a_slab_atom_Å": 0.15, "wavenumbers_cm-1": "227i 84 133 191 253 299 319 446 796", "structure_Å": "O1 0.00 0.00 1.44; P2 1.90 -0.36 1.81; F3 1.69 -0.34 3.40; Mo(s) 1.59 1.14 0.04; Mo(s) -0.20 -1.58 0.09; Mo(s) -1.20 1.04 0.07; Mo(s) 2.56 -1.71 0.04"}}, "run_times": ["a search for a fragment's poses with the learned potential PET-MAD (67 atoms): 333 s on 16 vCPUs (AMD EPYC).", "a search for a step's saddles with the learned potential PET-MAD (67 atoms): 557 s on 16 vCPUs (AMD EPYC).", "rev-vdW-DF2 search for a saddle and its ends in our DFT code, with the learned potential PET-MAD choosing the steps (67 atoms): 615 s on 16 vCPUs (AMD EPYC).", "rev-vdW-DF2 relaxation of a slab in our DFT code (64 atoms): 29 s on 16 vCPUs (AMD EPYC).", "rev-vdW-DF2 single point on a slab in our DFT code, with a search for lower electronic states, 3 runs (64 to 67 atoms): 19 to 279 s each on 16 vCPUs (AMD EPYC).", "r²SCAN+rVV10 single point on a slab in our DFT code, with a search for lower electronic states, 2 runs (64 to 67 atoms): 123 to 153 s each on 16 vCPUs (AMD EPYC).", "optB88-vdW single point on a slab in our DFT code, with a search for lower electronic states, 2 runs (64 to 67 atoms): 37 to 62 s each on 16 vCPUs (AMD EPYC).", "RPBE single point on a slab in our DFT code, with a search for lower electronic states, 2 runs (64 to 67 atoms): 32 to 35 s each on 16 vCPUs (AMD EPYC).", "searches for saddles and their ends with a learned potential, and not DFT (67 atoms): 16 s on one shared H100.", "rev-vdW-DF2 force constants of an adsorbate by finite differences in our DFT code (67 atoms): 324 s on 16 vCPUs (AMD EPYC)."]}